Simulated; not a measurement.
{"formula": "Ti9Cr4Ni", "space_group": "P6_3/mmc", "property": "electric field gradients and quadrupole couplings", "method": {"name": "r²SCAN", "program": "our DFT code", "known_error": "In our tests on 74 crystals, none a known magnet or with a U, 83 quadrupole couplings lay typically 10% from the measured ones, but small ones can be far off, and in four salts with nearly degenerate d orbitals Fe's Mössbauer splittings were mostly 1.6 to 3 times too large."}, "notes": ["The gradients are for atoms at rest. Vzz is the tensor's principal value of largest size. A coupling is the size of eQVzz/h, for the isotope's tabulated quadrupole moment Q (Stone, IAEA, INDC(NDS)-0833, 2021). A site's number counts its element's sites in the structure's order.", "The gradient at Ni is less sure than the known error says. In our repeats of gradients over 0.3 × 10²¹ V/m² that passed our other checks, our DFT code's and VASP's sizes differed by over a quarter at 17 of 48 sites of Ni and 12 of 44 of Ir, against 4% of all others.", "The gradients are those of the magnetic state, whose order, uneven filling of the orbitals or slight distortion can give a site a gradient or an asymmetry that the structure's symmetry forbids. Where it makes a site's atoms differ, the largest is given. An NQR line leaves out the hyperfine field of that order, which would split it.", "The remaining notes are on the crystal's structure and ground state.", "r²SCAN puts the magnetic metals Cr, Fe and Co too low in energy beside many of their compounds, so one that has been made can seem unstable, most of all where that element is among its competing phases.", "r²SCAN can give a metal moments that are too large, or that the real one lacks, and can choose the wrong order."], "caution": "Some of these results are doubtful; see the notes after them.", "values": {"sites": {"Ti1": {"Vzz_1e21_V_per_m2": -4.59, "asymmetry": 0.52, "Vzz_axis": "at right angles to c (towards a neighbouring Cr)", "isotope": "49Ti", "quadrupole_coupling_size_MHz": 27.4, "highest_NQR_line_MHz": 5.71}, "Ti2": {"Vzz_1e21_V_per_m2": -2.38, "asymmetry": 0.06, "Vzz_axis": "towards a neighbouring Ni", "isotope": "49Ti", "quadrupole_coupling_size_MHz": 14.2, "highest_NQR_line_MHz": 3.05}, "Cr1": {"Vzz_1e21_V_per_m2": 3.77, "asymmetry": 0.0, "isotope": "53Cr", "quadrupole_coupling_size_MHz": 13.7, "highest_NQR_line_MHz": 6.83}, "Cr2": {"Vzz_1e21_V_per_m2": -1.44, "asymmetry": 0.31, "isotope": "53Cr", "quadrupole_coupling_size_MHz": 5.22, "highest_NQR_line_MHz": 2.65}, "Ni": {"Vzz_1e21_V_per_m2": 8.96, "asymmetry": 0.0, "isotope": "61Ni", "quadrupole_coupling_size_MHz": 35.1, "highest_NQR_line_MHz": 17.5}}}, "structure": {"cell": {"a": 8.097, "c": 7.702}, "sites": [["Ti", "6h", 0.5409, 0.0818, 0.25], ["Ti", "12k", 0.1995, 0.399, 0.0549], ["Cr", "2a", 0, 0, 0], ["Cr", "6h", 0.8869, 0.7738, 0.25], ["Ni", "2c", "1/3", "2/3", 0.25]], "relaxed_in": "r²SCAN", "starting_structure": "a guess, made by putting other elements into a known structure and scaling its cell"}, "ground_state": {"method": "r²SCAN", "program": "our DFT code", "energy_above_hull_meV_per_atom": 57, "magnetic_order": "ferrimagnetic"}, "notes_on_the_results": {"notes": ["At Cr1, Cr2 and Ni, a coarser mesh of k-points may change the gradient by up to a quarter, or by 0.04 × 10²¹ V/m² where it is small."]}, "run_times": {"this_property": ["Our DFT code, r²SCAN single point with electric field gradients, 2 runs (28 atoms, spin-polarised): 1.9 min (150 k-points) and 2.7 min (7×7×7 k-mesh) on 16 vCPUs (Intel Xeon)."]}}